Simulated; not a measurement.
{"what": "The passage of one Au atom through monolayer h-BN with no defect, at 4% biaxial tension.", "series": ["Metals through monolayer h-BN with no defect, at 4% biaxial tension (the metal changes)", "Au through monolayer h-BN with no defect, under biaxial tension (the strain changes)"], "method": "Plane-wave PAW DFT in our DFT code, with a smooth cutoff about 510 eV, Gaussian smearing of 0.01 eV, a dipole correction and a search for lower electronic states at each minimum and top. Structures, and every value that names no other method, are from r²SCAN+rVV10 on Γ alone, at its own lattice constant. The values of HSE06+rVV10, rev-vdW-DF2, RPBE are single points at those structures, and not their own minima or saddles. HSE06's rVV10 has our DFT code's own fitted damping. RPBE has no dispersion. The periodic cell is neutral, with one guest, and the sheet free-standing, with no substrate, metal film or field. Energies are static, with no zero-point or thermal terms, and with collinear spin and no spin–orbit coupling.", "search": "The learned potential PET-MAD-S 1.6 proposed the structures: it dropped the atom on up to ten spots of each face (or of one, where they're alike) and put it at 16 random places in the sheet, all within 2.3 Å of the cell's middle, and relaxed 6 ways through, of which 3 had their minima relaxed in DFT. The minima and tops given here were then relaxed in r²SCAN+rVV10, with every atom free and the cell fixed, the tops by a climbing elastic band. The atom was also dropped on any of the usual sites that those lacked in r²SCAN+rVV10 itself. The path is the lowest over all those hops, which may be joined through copies by symmetry. Hops that looked far lower than the highest weren't climbed. No path was tried on which the atom stays behind in place of one of the sheet's, so a lower route may exist.", "lab_check": "The barriers are unchecked, as we found no measured one for a metal's passage through a known opening. Against related measurements, mostly on supported sheets or bulk crystals, r²SCAN+rVV10 missed two of our marks. Taking a top under the free atom's energy plus 0.3 eV as passable, it gave 4 of 5 reported outcomes (3 of them inferred with DFT's help), but not the only one that was blocked, Au at bilayer silica. For K on graphene it gave a binding 46% (0.46 eV) stronger, and a height just over 7% lower, than those on graphite, against marks of 25% and 7%. It met our marks on 6 bond lengths in graphene's holes (1.2% off on average; 4 are EXAFS fits of N-doped carbon powders) and on adatoms' sites and magnetism (5 of 6 right, but not Co's site).", "known_errors": "The search can miss a lower path or minimum. A second one, with other random starts and twice the effort, moved 5 of 58 random cases' barriers by over 0.1 eV: one down by 0.4 eV (53%), and four up by 8 to 14%. Another learned potential led DFT to a barrier over 0.1 eV lower in 2 of 27 (by 4 to 5%), and to such a deeper minimum in 1 of 28 (by 7% of its binding). Cells about twice as large moved 10 barriers by 0.05 eV on average (1.5% of their mean, but 45% of the smallest), and their binding energies by up to 7%, though the cases that depend most on the k-mesh weren't among them. In 4 cases VASP, on the same structures, differed by up to 0.02 eV in the barrier (at most 8%) and up to 0.13 eV in the binding energy (29% of that one).", "definitions": "A minimum counts if the guest has pulled none of the sheet's atoms from its place, or else only where no other was found. A landing is the lowest such one that an atom dropped from that side relaxed into, which can lie within the sheet, or at which the proposed paths stopped at over 0.5 Å from the middle on that side, if the way from there has the same top. A barrier is the path's top over that landing, so it leaves out the energy to get away again afterwards. The binding energy is the free atom's and the empty sheet's, less that of the deepest minimum that counts, which needn't lie on the path. A height is over the sheet's middle plane, as that lies about the atom. The solid metal is fcc Au.", "empty_sheet": {"cell": "B36N36", "unstrained_lattice_constant_A": 2.499, "faces_are_alike": true, "widest_straight_channel_radius_to_the_nuclei_A": 1.5, "buckling_A": 0.0, "cell_moment_muB": {"r²SCAN+rVV10": 0.0, "HSE06+rVV10": 0.0, "rev-vdW-DF2": 0.0, "RPBE": 0.0}, "highest_filled_and_lowest_empty_level_from_the_upper_vacuum_eV": {"r²SCAN+rVV10": [-6.19, -1.14], "HSE06+rVV10": [-6.73, -1.08]}}, "free_atom_moment_muB": {"r²SCAN+rVV10": 1.0, "HSE06+rVV10": 1.0, "rev-vdW-DF2": 1.0, "RPBE": 1.0}, "energies": {"barrier_from_above_eV": {"r²SCAN+rVV10": 7.02, "HSE06+rVV10": 7.18, "rev-vdW-DF2": 7.12, "RPBE": 7.38}, "binding_energy_eV": {"r²SCAN+rVV10": 0.62, "HSE06+rVV10": 0.39, "rev-vdW-DF2": 0.44, "RPBE": -0.14}, "top_over_the_free_atom_eV": {"r²SCAN+rVV10": 6.4, "HSE06+rVV10": 6.79, "rev-vdW-DF2": 6.68, "RPBE": 7.52}, "deepest_minimum_over_the_solid_metal_eV": {"r²SCAN+rVV10": 3.19}, "top_over_the_solid_metal_eV": {"r²SCAN+rVV10": 10.21}}, "agreement": {"barrier_from_above": "The 4 functionals span 0.36 eV (5% of r²SCAN+rVV10's value), and agree on the sign.", "binding_energy": "The 4 functionals span 0.76 eV (123% of r²SCAN+rVV10's value), and differ in sign.", "top_over_the_free_atom": "The 4 functionals span 1.12 eV (17% of r²SCAN+rVV10's value), and agree on the sign."}, "rates": {"about": "log₁₀ of the passages a second of an atom at the upper landing, by Arrhenius's law with an assumed, and not calculated, attempt frequency of 10¹³ per second. It leaves out getting away on the far side, and the atom's leaving by easier ways.", "at_100_C": {"r²SCAN+rVV10": -81.8, "HSE06+rVV10": -84.0, "rev-vdW-DF2": -83.2, "RPBE": -86.7, "spread_in_decades": 4.9}, "at_400_C": {"r²SCAN+rVV10": -39.6, "HSE06+rVV10": -40.8, "rev-vdW-DF2": -40.3, "RPBE": -42.3, "spread_in_decades": 2.7}}, "landing_from_above": {"height_A": 2.35, "nearest_neighbours_A": {"N": [2.35]}, "guest_hirshfeld_moment_muB": 0.8, "guest_bader_charge_e": -0.12, "largest_move_of_a_sheet_atom_A": 0.03, "cell_moment_muB": {"r²SCAN+rVV10": 1.0, "HSE06+rVV10": 1.0, "rev-vdW-DF2": 1.0, "RPBE": 1.0}, "highest_filled_and_lowest_empty_level_from_the_upper_vacuum_eV": {"r²SCAN+rVV10": [-5.28, -3.82], "HSE06+rVV10": [-5.3, -3.41]}}, "top_of_the_path": {"height_A": -0.06, "nearest_neighbours_A": {"B": [2.0, 2.08], "N": [2.02, 2.15]}, "guest_hirshfeld_moment_muB": 0.26, "guest_bader_charge_e": 0.08, "sheet_bonds_opened": ["B–N from 1.50 to 3.38 Å", "B–N from 1.50 to 3.37 Å"], "largest_move_of_a_sheet_atom_A": 1.97, "cell_moment_muB": {"r²SCAN+rVV10": 1.0, "HSE06+rVV10": 1.0, "rev-vdW-DF2": 1.0, "RPBE": 1.0}, "highest_filled_and_lowest_empty_level_from_the_upper_vacuum_eV": {"r²SCAN+rVV10": [-4.33, -3.12], "HSE06+rVV10": [-4.74, -2.98]}, "energy_of_bending_the_sheet_alone_eV": 10.34}, "path": {"about": "From above to below, in r²SCAN+rVV10. Energies count from the landing from above, and the images' include the smearing's entropy.", "steps": [{"minimum_eV": 0.0, "height_A": 2.35, "nearest_neighbours_A": {"N": [2.35]}}, {"hop": "not climbed, as it looked far lower than the highest"}, {"minimum_eV": 0.1, "height_A": 2.41, "nearest_neighbours_A": {"B": [2.36]}}, {"hop": "climbed", "top_eV": 7.02, "images_height_A": [2.41, 2.37, 1.88, 0.97, -0.06, -1.46, -1.86, -2.34, -2.41], "images_eV": [0.1, 0.29, 4.89, 6.88, 7.02, 5.68, 2.68, 0.0, 0.1], "images_cell_moment_muB": [1.0, 1.0, 1.0, 1.0, 1.0, 1.0, 1.0, 1.0, 1.0], "its_dips_relaxed": [{"minimum_eV": 0.0, "height_A": -2.35, "nearest_neighbours_A": {"N": [2.35]}}]}, {"minimum_eV": 0.1, "height_A": -2.41, "nearest_neighbours_A": {"B": [2.36]}}, {"hop": "not climbed, as it looked far lower than the highest"}, {"minimum_eV": 0.0, "height_A": -2.35, "nearest_neighbours_A": {"N": [2.35]}}], "higher_paths_tops_eV": [7.88]}, "structures": {"about": "Cartesian positions in Å, from r²SCAN+rVV10, of the guest and of 24 of the sheet's atoms about its way.", "cell": [[15.596, 0.0, 0.0], [-7.798, 13.507, 0.0], [0.0, 0.0, 14.0]], "empty": ["B 0.00 1.50 0.00", "N 1.30 0.75 0.00", "B -1.30 3.75 0.00", "N 0.00 3.00 0.00", "B 2.60 -3.00 0.00", "B 1.30 -0.75 0.00", "N 2.60 -1.50 0.00", "B 2.60 1.50 0.00", "N 3.90 0.75 0.00", "B 1.30 3.75 0.00", "N 2.60 3.00 0.00", "B 3.90 -0.75 0.00", "N -3.90 0.75 0.00", "B -2.60 -3.00 0.00", "N -1.30 -3.75 0.00", "B -3.90 -0.75 0.00", "N -2.60 -1.50 0.00", "B -2.60 1.50 0.00", "N -1.30 0.75 0.00", "N -2.60 3.00 0.00", "B 0.00 -3.00 0.00", "N 1.30 -3.75 0.00", "B -1.30 -0.75 0.00", "N 0.00 -1.50 0.00"], "landing_from_above": ["Au -1.29 0.75 2.36", "B 0.02 1.51 0.02", "N 1.31 0.75 0.00", "B -1.30 3.76 0.00", "N 0.00 3.01 0.00", "B 2.60 -3.00 0.00", "B 1.30 -0.75 0.00", "N 2.60 -1.50 0.00", "B 2.61 1.50 0.00", "N 3.90 0.75 0.00", "B 1.30 3.76 0.00", "N 2.60 3.00 0.00", "B 3.90 -0.75 0.00", "N -3.90 0.75 0.00", "B -2.60 -3.01 0.00", "N -1.30 -3.75 0.00", "B -3.90 -0.75 0.00", "N -2.60 -1.51 0.00", "B -2.62 1.51 0.02", "N -1.30 0.75 0.01", "N -2.60 3.01 0.00", "B 0.00 -3.01 0.00", "N 1.30 -3.75 0.00", "B -1.30 -0.78 0.02", "N 0.00 -1.51 0.00"], "top_of_the_path": ["Au -0.40 0.76 0.29", "B -0.66 2.33 1.51", "N 1.49 0.49 -0.35", "B -1.42 3.99 0.26", "N -0.13 3.41 0.80", "B 2.67 -3.11 -0.19", "B 1.45 -0.95 -0.35", "N 2.71 -1.65 -0.23", "B 2.60 1.38 -0.10", "N 3.94 0.68 -0.10", "B 1.27 3.82 0.31", "N 2.52 2.95 0.11", "B 3.97 -0.82 -0.15", "N -3.88 0.79 0.23", "B -2.57 -3.09 -0.11", "N -1.27 -3.86 -0.15", "B -3.82 -0.73 0.07", "N -2.54 -1.59 -0.09", "B -2.76 1.76 0.65", "N -1.79 1.57 1.73", "N -2.67 3.18 0.15", "B 0.07 -3.18 -0.24", "N 1.36 -3.87 -0.18", "B -1.19 -1.08 -0.27", "N 0.11 -1.74 -0.37"]}, "run_times": ["relaxation with r²SCAN+rVV10 in our DFT code (2 atoms): 4 s on 8 vCPUs (AMD EPYC).", "starting structures, relaxed by the learned potential PET-MAD-S 1.6 (72 atoms): 56 s on 4 vCPUs (AMD EPYC).", "r²SCAN+rVV10 relaxations in our DFT code, with searches for lower electronic states, 14 runs (72 to 73 atoms): 21 to 374 s each on 16 vCPUs (AMD EPYC, Intel Xeon).", "a search for resting places and paths, by the learned potential PET-MAD-S 1.6 (73 atoms): 1,157 s on 8 vCPUs (AMD EPYC).", "r²SCAN+rVV10 climbing elastic band in our DFT code, with a search for lower electronic states at its top, 4 runs (73 atoms): 536 to 696 s each on 16 vCPUs (AMD EPYC, Intel Xeon).", "single points in our DFT code, with searches for lower electronic states, by r²SCAN+rVV10, rev-vdW-DF2, RPBE, 4 runs (1 to 73 atoms): 49 to 203 s each on 16 vCPUs (AMD EPYC).", "HSE06+rVV10 single point in our DFT code, started from r²SCAN+rVV10's, with searches for lower electronic states, 2 runs (73 atoms): 25 to 28 s each on one H100.", "single points in our DFT code, with searches for lower electronic states, by r²SCAN+rVV10 (72 atoms): 45 s on 16 vCPUs (AMD EPYC).", "HSE06+rVV10 single point in our DFT code, started from r²SCAN+rVV10's, with searches for lower electronic states, 2 runs (1 to 72 atoms): 19 to 23 s each on one H200.", "r²SCAN+rVV10 relaxation of the solid metal in our DFT code (1 atoms): 14 s on 8 vCPUs (AMD EPYC)."]}